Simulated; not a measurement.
{"formula": "PdSb2", "space_group": "Pa-3", "property": "phonon-limited electrical resistivity", "method": {"name": "Harmonic phonons and their coupling to the electrons by linear response in r²SCAN, without spin–orbit coupling, and then the Boltzmann equation, whose result our own script scales to the converged plasma energy", "program": "dft", "known_error": "In our tests it gave 0.35 to 1.6 times the measured resistivities of 37 compounds, and typically 0.85 times."}, "notes": ["The mesh of phonons stands for a supercell 11 Å wide. The electrons' smearing of 0.4 eV, with which the phonons were calculated, can hide a weak charge-density wave. For the sums over the Fermi surface, the phonons and their coupling were interpolated onto a much denser mesh.", "The wire is a square one along an edge of the cubic cell, whose walls scatter every electron diffusely. Wires in other directions may differ: in our two tests on cubic metals, they gave up to 7% more in NiAl, and about twice as much in ReO₃.", "In our tests on 20 superconductors, λ in r²SCAN was typically 1.5 times the value inferred from experiment."], "caution": "Some of these results are doubtful; see the notes after them.", "values": {"resistivity_300K_microohm_cm": 35, "resistivity_rise_300K_percent_per_K": 0.35, "resistivity_77K_microohm_cm": 6.6, "resistivity_of_8nm_wire_along_best_of_three_axes_300K_microohm_cm": 75, "current_weighted_mean_free_path_300K_nm": 12, "drude_lifetime_300K_fs": 16, "electronic_thermal_conductivity_by_wiedemann_franz_300K_W_per_m_K": 21, "plasma_energy_eV": 2.9, "root_mean_square_fermi_speed_1e6_m_per_s": 0.51, "states_of_both_spins_at_fermi_level_per_eV_per_atom": 0.29, "electron_phonon_coupling_lambda": 0.29, "transport_electron_phonon_coupling": 0.28, "phonon_energy_below_which_half_of_the_transport_coupling_lies_meV": 13, "phonon_energy_below_which_half_of_the_resistivity_at_77K_lies_meV": 11}, "measured": ["The measured resistivity is about 75.9 μΩ cm, at 300 K, by four-probe measurement, on a single crystal (Chapai et al., arXiv:1904.08014, 2019).", "A measured resistivity includes scattering by defects, and in a magnet by spins.", "Measured: resistivity 75.9 μΩ cm (pyrite-type cubic, single crystal, 300 K, four-probe resistivity)."], "structure": {"cell": {"a": 6.525}, "sites": [["Pd", "4a", 0, 0, 0], ["Sb", "8c", 0.3741, 0.3741, 0.3741]], "relaxed_in": "r²SCAN", "starting_structure": "a measured one from the Crystallography Open Database"}, "ground_state": {"method": "r²SCAN", "program": "dft", "energy_above_hull_meV_per_atom": 0, "magnetic_order": "none"}, "notes_on_the_results": {"notes": ["In μΩ cm, the resistivity is 1207 times the transport coupling, λ_tr, over the square of the plasma energy in eV, times 0.97 for how fully 300 K excites the phonons, and times 0.92 for the rest: the current favours the states that scatter least, and the bands change within kT of the Fermi level. The rise with temperature and the value at 77 K are by Ziman's formula, which at 77 K lay 10 to 80% above the full Boltzmann equation in our tests.", "The mean free path isn't scaled to the converged plasma energy, and its convergence with the mesh for the Fermi surface wasn't checked. With an eighth of the points on the mesh for the Fermi surface, the resistivity comes out within 1%, and the wire's differs by under 1%. The full mesh's density of states is within 3% of the converged one. The phonons' own mesh wasn't refined. At q = (0.5, 0, 0) and q = (0.5, 0.5, 0.5) in the reciprocal axes of the cell that is given, where a distortion would double the primitive cell, the phonons are merely interpolated, so an instability there could be missed."]}, "run_times": {"this_property": ["r²SCAN single point, 2 runs (12 atoms): 10 s (32 k-points) and 23 s (432 k-points) on 4 vCPUs (Intel Xeon).", "r²SCAN relaxation (12 atoms, 128 k-points, 2 steps): 16 s on 4 vCPUs (Intel Xeon).", "r²SCAN DFPT electron–phonon coupling with its ground state, Boltzmann resistivity and Eliashberg equations (12 atoms, 108 k-points, 4-point q-mesh, 2,048-point fine k- and q-mesh): 27 min on 60 vCPUs (Intel Xeon).", "Together these used 27 vCPU-hours."]}}